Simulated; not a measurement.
{"formula": "KBaTaO4", "space_group": "I4mm", "property": "effective masses", "method": {"name": "r²SCAN without spin–orbit coupling or phonons, as the bare bands' conductivity masses, averaged over each edge's carriers at 300 K", "program": "The DFT code and BoltzTraP2 26.3.1", "known_error": "In our tests against HSE06 with spin–orbit coupling, r²SCAN's mean masses were 8% off for the electrons of 12 semiconductors and 13% off for the holes of nine, which were mostly too light."}, "notes": ["A carrier's mass is the harmonic mean over directions.", "The distance to the next band is the least at one k-point, among the states within 0.1 eV of the edge.", "Values are capped at 50 mₑ. A heavier mass is only rough, and the interpolation's noise can make it far too light.", "Coordinates of k are in the reciprocal axes of the conventional cell.", "The remaining notes are on the crystal's structure and ground state.", "The gap in r²SCAN is typically 20 to 30% too narrow, by our tests."], "values": {"electron_mass_mₑ": 0.48, "electron_masses_by_direction_mₑ": {"in the ab plane": 0.32, "along c": "over 50"}, "electron_density_of_states_mass_mₑ": 1.5, "effective_density_of_conduction_states_at_300_K_per_cm3": 4.7e+19, "conduction_bottom_at": "Γ", "distance_to_the_next_conduction_band_eV": 1.64, "hole_mass_mₑ": 2.4, "hole_masses_by_direction_mₑ": {"in the ab plane": 1.8, "along c": 7.3}, "hole_density_of_states_mass_mₑ": 4.2, "effective_density_of_valence_states_at_300_K_per_cm3": 2.1e+20, "valence_top_at": "zone-boundary point k = (0.5, 0.5, 0)", "distance_to_the_next_valence_band_eV": 0.0}, "structure": {"cell": {"a": 4.019, "c": 13.487}, "sites": [["K", "2a", 0, 0, 0], ["Ba", "2a", 0, 0, 0.305], ["Ta", "2a", 0, 0, 0.6453], ["O", "2a", 0, 0, 0.504], ["O", "2a", 0, 0, 0.7964], ["O", "4b", 0, 0.5, 0.1531]], "relaxed_in": "r²SCAN", "starting_structure": "a calculated one from the Alexandria database"}, "ground_state": {"method": "r²SCAN", "program": "dft", "energy_above_hull_meV_per_atom": 0, "magnetic_order": "none"}, "notes_on_the_results": {"notes": ["Electrons, whose edge lies at Γ: 0.32 mₑ in the ab plane and 2500 along c, with a harmonic mean of 0.48. Their density-of-states mass, with all bands and valleys, is 1.52 mₑ. At the edge's own wavevector, the next band lies 1.76 eV higher. Among the states within 0.1 eV of the edge, that vertical distance falls to about 1.64 eV."]}, "run_times": {"this_property": ["r²SCAN single point with band energies, 5 runs (7 atoms, 100 k-points): from 7 s (bands at 1 k-point) to 23 s (bands at 209 k-points) on 4 vCPUs (Intel Xeon), summing to 76 s.", "r²SCAN single point with band energies, 2 runs (7 atoms, 100 k-points, bands at 320 k-points): 9 to 10 s each on 16 vCPUs (Intel Xeon).", "BoltzTraP2, band interpolation and Boltzmann transport (7 atoms, 4 bands, 707 irreducible k-points): 29 s on 4 vCPUs (AMD EPYC).", "Together these used 12 vCPU-minutes."]}}